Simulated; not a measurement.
{"formula": "Cs3GaP2", "space_group": "P2_1/c", "property": "Bader charges", "method": {"name": "r²SCAN+rVV10, with Bader's analysis of the density", "program": "our DFT code", "known_error": "In our tests on over 100 crystals, our DFT code's and VASP's mean charges of an element differed by 0.01 e in the median, and by about 0.3 e at most, in perchlorates, where our DFT code's match a calculation with all the electrons."}, "notes": ["Sites are numbered by element in the order of the structure's list, and are given only where an element's atoms differ by 0.05 e or more.", "A Bader charge is not an oxidation state: in a salt it's usually smaller, and in an alloy it also counts how the atoms share the space.", "Our own script averages the atoms' charges, and gives any maximum of the density on a bond between two like atoms of a non-metal or metalloid to those atoms.", "The remaining notes are on the crystal's structure and ground state.", "The gap in r²SCAN+rVV10 is typically 20 to 30% too narrow, by our tests."], "structure": {"cell": {"a": 11.064, "b": 8.621, "c": 18.857, "beta": 99.03}, "sites": [["Cs", "4e", 0.0796, 0.0463, 0.2446], ["Cs", "4e", 0.1549, 0.5213, 0.9686], ["Cs", "4e", 0.2622, 0.0854, 0.9236], ["Cs", "4e", 0.29, 0.1255, 0.6613], ["Cs", "4e", 0.3582, 0.7367, 0.2917], ["Cs", "4e", 0.3787, 0.5699, 0.6127], ["Ga", "4e", 0.047, 0.6188, 0.5555], ["Ga", "4e", 0.4629, 0.0543, 0.4242], ["P", "4e", 0.0428, 0.1535, 0.0648], ["P", "4e", 0.1068, 0.7036, 0.1396], ["P", "4e", 0.4017, 0.1376, 0.3111], ["P", "4e", 0.4933, 0.7986, 0.4697]], "relaxed_in": "r²SCAN+rVV10", "starting_structure": "a measured one from the Crystallography Open Database"}, "values": {"mean_charges_e": {"Cs": 0.71, "Ga": 0.59, "P": -1.37}, "charges_of_unlike_sites_e": {"P1": -1.3, "P2": -1.42, "P3": -1.44, "P4": -1.3}, "mean_basin_volumes_Å3": {"Cs": 39.9, "Ga": 18.8, "P": 41.2}}, "ground_state": {"method": "r²SCAN+rVV10", "program": "our DFT code", "energy_above_hull_meV_per_atom": 0, "magnetic_order": "none"}, "run_times": {"this_property": ["Our DFT code, r²SCAN+rVV10 single point with Bader charges (48 atoms, 24 k-points): 64 s on 16 vCPUs (AMD EPYC)."]}}